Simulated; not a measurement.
{"formula": "RhHf3S6", "space_group": "R-3", "property": "plasma frequency and Fermi velocity", "method": {"name": "r²SCAN", "program": "The DFT code and BoltzTraP2 26.3.1", "known_error": "In our tests on 28 metals, its plasma frequencies missed the measured ones by 13% in the median and were mostly too high, most of all in the magnets Fe and FeSn, at 1.7 and 2.6 times the measured."}, "notes": ["BoltzTraP2 interpolated the bands from 774 irreducible k-points. The sums over the Fermi surface are at 300 K, without spin–orbit coupling. The plasma frequency is Drude's, unscreened. All electrons are taken to have one mean free path λ, which isn't calculated. Correlations that make electrons heavier are left out.", "These are the figures of the magnetic order that is given, and can change much with that order.", "The remaining notes are on the crystal's structure and ground state.", "The magnetic orders were compared without spin–orbit coupling, which is strong on Rh, and can change which is lowest.", "r²SCAN can give a metal moments that are too large, or that the real one lacks, and can choose the wrong order."], "structure": {"cell": {"a": 6.209, "c": 17.634}, "sites": [["Rh", "3a", 0, 0, 0], ["Hf", "3b", 0, 0, 0.5], ["Hf", "6c", 0, 0, 0.1718], ["S", "18f", 0.0033, 0.3404, 0.7488]], "relaxed_in": "r²SCAN", "starting_structure": "a calculated one from the Alexandria database"}, "values": {"plasma_frequency_eV": 1.46, "rms_fermi_velocity_1e5_m_per_s": 2.31, "resistivity_times_mean_free_path_1e-16_ohm_m2": 57.9, "lowest_plasma_frequency_eV": 1.22, "highest_plasma_frequency_eV": 1.57, "resistivity_times_mean_free_path_along_best_axis_1e-16_ohm_m2": 50.3, "resistivity_times_mean_free_path_along_worst_axis_1e-16_ohm_m2": 83.5}, "ground_state": {"method": "r²SCAN", "program": "dft", "energy_above_hull_meV_per_atom": 85, "magnetic_order": "antiferromagnetic"}, "notes_on_the_results": {"notes": ["The plasma frequency is 1.57 eV in the ab plane and 1.22 along c, with a root mean square of 1.46. On their own k-mesh, these sums have 0.30 states per eV and atom at the Fermi level.", "The resistivity times λ is 50.3 × 10⁻¹⁶ Ω m² in the ab plane and 83.5 along c, with a harmonic mean of 57.9."]}, "run_times": {"this_property": ["r²SCAN single point with band energies, 8 runs (20 atoms, 256 k-points, spin-polarised): from 53 s (bands at 42 k-points) to 3.9 min (bands at 320 k-points) on 16 vCPUs, summing to 17 min.", "BoltzTraP2, band interpolation and Boltzmann transport, 4 runs (20 atoms, 12 bands): from 3 s (42 irreducible k-points) to 4 s (774 irreducible k-points) on 4 vCPUs (AMD EPYC), summing to 14 s.", "Together these used 4.6 vCPU-hours."]}}